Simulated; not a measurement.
{"formula": "Ti4CrSb2", "space_group": "I4/mcm", "property": "Bader charges", "method": {"name": "r²SCAN, with Bader's analysis of the density", "program": "our DFT code", "known_error": "In our tests on over 100 crystals, our DFT code's and VASP's mean charges of an element differed by 0.01 e in the median, and by about 0.3 e at most, in perchlorates, where our DFT code's match a calculation with all the electrons."}, "notes": ["A Bader charge is not an oxidation state: in a salt it's usually smaller, and in an alloy it also counts how the atoms share the space.", "Our own script averages the atoms' charges, and gives any maximum of the density on a bond between two like atoms of a non-metal or metalloid to those atoms.", "Electrons between the atoms, as in an electride, count as an atom's unless the density has a maximum there.", "The values leave out spin–orbit coupling.", "The remaining notes are on the crystal's structure and ground state.", "r²SCAN puts the magnetic metals Cr, Fe and Co too low in energy beside many of their compounds, so one that has been made can seem unstable, most of all where that element is among its competing phases."], "caution": "The crystal's structure or ground state is in some doubt; see the notes after the results.", "structure": {"cell": {"a": 10.334, "c": 5.017}, "sites": [["Ti", "16k", 0.0801, 0.1985, 0], ["Cr", "4a", 0, 0, 0.25], ["Sb", "8h", 0.1454, 0.6454, 0]], "relaxed_in": "r²SCAN", "starting_structure": "a guess, made by putting other elements into another crystal's structure, and relaxing or resizing it with learned potentials"}, "values": {"mean_charges_e": {"Ti": 1.1, "Cr": -1.67, "Sb": -1.36}, "mean_basin_volumes_Å3": {"Ti": 12.1, "Cr": 18.6, "Sb": 33.5}}, "ground_state": {"method": "r²SCAN", "program": "our DFT code", "energy_above_hull_meV_per_atom": 91, "magnetic_order": "ferrimagnetic", "kind_of_order_is_decided_in_this_method": false}, "notes_on_the_results": {"notes": ["The remaining notes are on the crystal's structure and ground state.", "The magnetic order is undecided, since the lowest states are too close to rank with confidence. DFT often gives a metal weak moments that the real one lacks, so this one's may not be real."]}, "run_times": {"this_property": ["Our DFT code, r²SCAN single point with Bader charges (14 atoms, 320 k-points, spin-polarised): 74 s on 16 vCPUs (AMD EPYC)."]}}